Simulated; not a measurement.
{"formula": "SrInGa", "space_group": "C2/m", "property": "optical response and colour of a metal", "method": {"name": "r²SCAN", "program": "dft", "known_error": "In our tests on 21 metals, its reflectance near 633 nm missed the measured one by 4 percentage points in the median, but by 19 to 28 in copper, TiN and AuAl₂, and in an earlier test by 38 in VN."}, "notes": ["The spectrum is that of independent particles, without local fields or spin–orbit coupling. The free electrons' damping isn't calculated, but taken as 0.1 eV. The transitions between bands are smeared by 0.1 eV, and their lifetimes, which would smooth peaks and dips, are left out.", "A reflectance is a flat surface's at normal incidence, and the colour is that of its mirror reflection in daylight. They and ε are means over polarisations. The film is free-standing and has that mean ε, and the sunlight is AM1.5G. The sphere is far smaller than the wavelength, and a value for a range is a mean over photon energy.", "The lowest plasmon is taken as the first energy at which ε₁ rises through zero with an ε₂ under 2, or under 5 if that zero is sharp. The strongest peak of energy loss can lie far higher. Over 8 eV ε₁ often grazes zero, so the plasmon can be many eV wide, and another zero could have counted. Its energy hasn't been tested against measurement."], "structure": {"cell": {"a": 11.446, "b": 4.885, "c": 7.968, "beta": 134.16}, "sites": [["Sr", "4i", 0.0478, 0, 0.2992], ["In", "4i", 0.3309, 0, 0.9021], ["Ga", "4i", 0.349, 0, 0.29]], "relaxed_in": "r²SCAN", "starting_structure": "a calculated one from the Alexandria database"}, "values": {"unscreened_plasma_energy_of_free_electrons_eV": 2.81, "least_unscreened_plasma_energy_over_polarisations_eV": 2.28, "polarisation_of_plasmon_and_onset": "in the direction in which the crystal conducts best", "lowest_plasmon_eV": 11.61, "interband_onset_eV": null, "reflectance_percent": {"450 nm": 62, "550 nm": 63, "633 nm": 56, "650 nm": 56}, "permittivity_at_633_nm": {"ε1": 9.7, "ε2": 29}, "interband_ε2": {"0.5 eV": 26, "0.75 eV": 28, "1 eV": 29, "1.25 eV": 27, "1.5 eV": 27, "2 eV": 30, "3 eV": 17, "5 eV": 3.9}, "colour_CIELAB": {"L*": 83, "a*": -4, "b*": -1, "C*": 4}, "sunlight_absorbed_by_an_opaque_piece_percent": 42, "daylight_through_a_10_nm_film_percent": 13, "width_of_hyperbolic_range_eV": 0.0, "absorption_of_a_small_sphere_in_water_um2_per_um3": {"400 to 700 nm": 11, "700 to 1350 nm": 3.9}, "mean_interband_ε2_from_800_to_2500_nm": 28}, "ground_state": {"method": "r²SCAN", "program": "dft", "energy_above_hull_meV_per_atom": 55, "magnetic_order": "none"}, "notes_on_the_results": {"notes": ["The free electrons' plasma energy is 2.81 eV (3.3 along b, 2.8 perpendicular to the bc plane and 2.3 along c). The plasmon is given for light polarised in the direction in which the crystal conducts best. That polarisation's ε₁ first rises through zero at 0.47 eV, but with an ε₂ of 49 that is too damped to count as a plasmon. The lowest zero that is sharp, or has little loss, is the plasmon at 11.61 eV.", "Up to 8 eV, the mean ε₂ of the transitions between bands has a local peak of 35 at 2.2 eV. For light polarised in the direction in which the crystal conducts best, the ε₂ of the transitions between bands is already over 1 at 0.3 eV, the lowest energy that is looked at, so no onset is given. A clear window, in which it stays under 1 just above the plasmon, is looked for only where the plasmon lies under 5 eV.", "At 633 nm, depending on the polarisation, the reflectance runs from 55 to 57%, a contrast of 2 points.", "The absorption of a small sphere of it in water has no strong, clear peak between 0.5 and 5 eV, but rises to 139 μm² per μm³ by 5 eV. The sphere's plasmon needs ε₁ near −3.5 and a small ε₂.", "From 2.14 eV to 2.23 eV, ε₁ is negative for one polarisation and positive for another, and that is the widest of several such stretches. But to count as hyperbolic it has to be larger in size than ε₂ in both, and no such range is 0.05 eV wide. Within that stretch it comes nearest at 2.19 eV, where ε is −1.8 + 27i along b and 3.4 + 38i at 17° from c."]}, "run_times": {"this_property": ["r²SCAN single point with independent-particle optics (6 atoms, 360 k-points, 92 bands, k·p interpolation between the k-points): 1.8 min on 4 vCPUs (AMD EPYC)."]}}